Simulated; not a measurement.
{"formula": "Ni3Pt", "space_group": "Pm-3m", "property": "phonon-limited electrical resistivity", "method": {"name": "Harmonic phonons and their coupling to each spin's electrons by linear response in PBEsol, without spin–orbit coupling, and then the Boltzmann equation with the spins held in the ground state's order, whose result our own script scales to the converged plasma energies", "program": "dft", "known_error": "It leaves out magnons and disorder of the spins, and in our tests it gave 0.24 to 0.79 times the measured resistivities of seven magnets that are ordered at 300 K, and Fe's current a polarisation of 21%, against 77% measured in a film (arXiv:2412.20531)."}, "notes": ["The mesh of phonons stands for a supercell 12 Å wide.", "The current is shared between the spins by Ziman's formula, as if only phonons scattered, and no collision flipped a spin.", "Magnons and disorder of the spins are left out. They add to the resistivity and mix the two spins' currents, the more so the nearer the ordering temperature is, which isn't calculated here. Spin–orbit coupling, which mixes the spins, is left out too, and may matter with Pt.", "A magnet's phonons are interpolated plainly, with no correction from the mesh for the Fermi surface, which can put λ a fifth or more off.", "These numbers are for spins that are held in order, which can itself make directions differ. If the real crystal orders only below 300 K, or not at all, then at 300 K its current isn't polarised, and any disordered moments may scatter more than the phonons do.", "It's in PBEsol since the DFT code's linear response in r²SCAN doesn't take magnets.", "The remaining notes are on the crystal's structure and ground state.", "r²SCAN can give a metal moments that are too large, or that the real one lacks, and can choose the wrong order."], "caution": "Some of these results are doubtful; see the notes after them.", "structure": {"cell": {"a": 3.623}, "sites": [["Ni", "3c", 0, 0.5, 0.5], ["Pt", "1a", 0, 0, 0]], "relaxed_in": "r²SCAN", "starting_structure": "a calculated one from the Materials Project"}, "values": {"resistivity_300K_microohm_cm": 3.7, "current_weighted_mean_free_path_300K_nm": 34, "currents_spin_polarisation_towards_the_majority_percent": 67, "carriers_by_spin": {"majority": {"plasma_energy_eV": 4.9, "states_at_fermi_level_per_eV_per_atom": 0.3, "electron_phonon_coupling_lambda": 0.12, "transport_electron_phonon_coupling": 0.11}, "minority": {"plasma_energy_eV": 4.6, "states_at_fermi_level_per_eV_per_atom": 1.61, "electron_phonon_coupling_lambda": 0.42, "transport_electron_phonon_coupling": 0.5}}}, "ground_state": {"method": "r²SCAN", "program": "dft", "energy_above_hull_meV_per_atom": 0, "magnetic_order": "ferromagnetic"}, "notes_on_the_results": {"notes": ["The values aren't for the structure given, but for the one to which it relaxes again in PBEsol, where its volume is 1.9% smaller. The moments within its atoms' spheres are 23% smaller than the ground state's, and its net moment is 2.26 μB per formula unit, against the ground state's 2.85.", "Any mean free path isn't scaled to the converged plasma energies, and its convergence wasn't checked. With an eighth of the points on the mesh for the Fermi surface, the resistivity differs by 1%. For any spin that carries much of the current, the full mesh's density of states is within 3% of the converged one. The phonons' own mesh wasn't refined."]}, "run_times": {"this_property": ["PBEsol single point (4 atoms, 256 k-points, spin-polarised): 7 s on 4 vCPUs (Intel Xeon).", "PBEsol relaxation, 2 runs (4 atoms, spin-polarised): 12 s (864 k-points, 5 steps) and 16 s (4,394 k-points, 4 steps) on 4 vCPUs.", "PBEsol DFPT electron–phonon coupling with its ground state and Boltzmann resistivity (4 atoms, 864 k-points, 32-point q-mesh, 16,384-point fine k- and q-mesh, spin-polarised): 20 min on 16 vCPUs (AMD EPYC).", "Together these used 5.2 vCPU-hours."]}}